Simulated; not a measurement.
{"formula": "MgRuGa5", "space_group": "P4/mmm", "property": "electric field gradients and quadrupole couplings", "method": {"name": "r²SCAN", "program": "dft", "known_error": "In our tests on 74 crystals, 83 quadrupole couplings of various elements lay typically 10% from the measured ones, and within 25% four times in five, though small ones can be far off."}, "notes": ["The gradients are for atoms at rest. Vzz is the tensor's principal value of largest size. A coupling is the size of eQVzz/h, for the isotope's tabulated quadrupole moment Q (Stone, IAEA, INDC(NDS)-0833, 2021). A site's number counts its element's sites in the structure's order."], "caution": "Some of these results are doubtful; see the notes after them.", "values": {"sites": {"Mg": {"Vzz_1e21_V_per_m2": -1.67, "asymmetry": 0.0, "isotope": "25Mg", "quadrupole_coupling_size_MHz": 8.05, "highest_NQR_line_MHz": 2.41}, "Ru": {"Vzz_1e21_V_per_m2": 5.22, "asymmetry": 0.0, "isotope": "101Ru", "quadrupole_coupling_size_MHz": 58.1, "highest_NQR_line_MHz": 17.4}, "Ga1": {"Vzz_1e21_V_per_m2": -3.68, "asymmetry": 0.0, "Vzz_axis": "along c", "isotope": "69Ga", "quadrupole_coupling_size_MHz": 15.2, "highest_NQR_line_MHz": 7.6}, "Ga2": {"Vzz_1e21_V_per_m2": 10.5, "asymmetry": 0.96, "Vzz_axis": "at right angles to c", "isotope": "69Ga", "quadrupole_coupling_size_MHz": 43.3, "highest_NQR_line_MHz": 24.8}}}, "structure": {"cell": {"a": 4.487, "c": 5.854}, "sites": [["Mg", "1a", 0, 0, 0], ["Ru", "1b", 0, 0, 0.5], ["Ga", "1c", 0.5, 0.5, 0], ["Ga", "4i", 0, 0.5, 0.2839]], "relaxed_in": "r²SCAN", "starting_structure": "a calculated one from the Alexandria database"}, "ground_state": {"method": "r²SCAN", "program": "dft", "energy_above_hull_meV_per_atom": 108, "magnetic_order": "none"}, "notes_on_the_results": {"notes": ["By Löwdin's projections, Ga1's p orbital along the axis of Vzz holds 0.75 electrons, and the two across it 0.73 each on average; Ga2's p orbital along the axis of Vzz holds 0.55 electrons, and the two across it 0.80 each on average. These counts move charge from anions to cations, so they compare only between sites with like neighbours, and to about 0.03 electron. In our tests such counts followed large changes of a gradient, but not always those of about 10%.", "At Mg and Ru, a coarser mesh of k-points may change the gradient by up to a quarter, or by 0.04 × 10²¹ V/m² where it is small.", "Where the asymmetry is near 1, Vzz's sign and axis say little."]}, "run_times": {"this_property": ["r²SCAN single point with electric field gradients (7 atoms, 3,240 k-points): 12 s on 16 vCPUs (AMD EPYC).", "r²SCAN single point with electric field gradients (7 atoms, 1,568 k-points): 25 s on 4 vCPUs (AMD EPYC).", "r²SCAN single point (7 atoms, 768 k-points): 20 s on 4 vCPUs (Intel Xeon).", "Together these used 6.2 vCPU-minutes."]}}